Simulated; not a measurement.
{"title": "Diffusion of Na through Os, by vacancies", "series": ["Guests in Os, on the host's site", "Na in elemental metals, on the host's site"], "method": "Plane-wave PAW DFT in our DFT code, in a neutral periodic cell of the ideal crystal, of fixed size, at 0 K, with no zero-point energy or spin–orbit coupling. The learned potential PET-OMat-S 1.0 proposed starting structures, and gives none of the values. r²SCAN relaxed them with quicker settings: a 3×3×2 k-mesh, a smearing of 0.2 eV, coarser grids, larger cores for a host's late metals, and plane waves that fade out around 390 eV. r²SCAN's energies are single points at those structures, on a 6×6×5 mesh (interpolated from a coarser one) with that cutoff at 570 eV and a search for lower electronic and magnetic states, and are extrapolated from a smearing of 0.1 eV to none. PBEsol, RPBE and optB86b-vdW gave single points on the coarse mesh, with spin only where r²SCAN has moments and with those structures stretched to each one's own lattice, and take r²SCAN's correction for the mesh.", "search": "The potential found 7 forms and tried 35 paths between them. r²SCAN then made 8 relaxations, screened the saddles that could matter by single points, and made 10 climbing-image elastic bands, from bent starts. No saddle's vibrations were calculated. The search allows one vacancy, within 4.9 Å of the guest, and at most one host atom on a wrong site, so it leaves out clusters of vacancies. This is diffusion through the perfect lattice, while in a real film grain boundaries are often much faster.", "definitions": "The migration barrier is the highest saddle of the lowest path found on which the guest can travel without end, over the defect's lowest form. The pair has to travel as a whole, so the vacancy must also get round the guest, or leave it and come back. A binding energy is positive where the two attract. The activation energies are the highest saddle over the lone guest on its site, with and without the cost of making the vacancy, and hold at low temperature while few guests are paired. But where a vacancy costs less than the binding energy, most guests on these sites are paired in equilibrium, so the one with equilibrium vacancies counts from the pair, and equals the migration barrier. Clusters aren't allowed for. A guest that prefers another sort of site has to pay that difference too. A removed host atom joins the host. A relaxation volume is by how much the defect would swell the crystal at a fixed shape (which the bulk modulus also assumes), and directions are on the conventional cell's three axes.", "known_errors": "Against measurements, the main method's activation energies were 7% off on average (0.23 eV, and at worst 32% too low, for Pt in Pt) for self-diffusion in 9 metals, and 6% off on average (0.22 eV, and at worst 17% too high, for Al in Zr) for 14 solutes in Ni, W, Ti and Zr. Differences between guests in one host were off by 0.28 eV, which is 74% of their mean size, and 10 of the 11 over 0.3 eV had the right sign. That misses our mark for the differences. The barrier wasn't checked apart from the other terms. In tests, a final mesh 1.6 times as dense moved 9 barriers by 0.01 eV on average (0.4% of their size, and 0.03 eV at most), and 21 vacancies' formation energies by 0.03 eV on average (1.4% of their size, and 0.13 eV at most). Cells of twice the size moved 14 barriers by 0.09 eV on average (3.0% of their size, and 0.39 eV at most), and 12 vacancies' formation energies by 0.07 eV on average (2.3% of their size, and 0.29 eV at most). VASP in our DFT code's place moved 7 barriers by 0.01 eV on average (0.3% of their size, and 0.02 eV at most), and 4 vacancies' formation energies by 0.01 eV on average (0.3% of their size, and 0.02 eV at most). The search can miss a lower path or form. Of 53 routes that a test searched again, twice as hard and with other potentials, 4 ended with a saddle or a resting form over 0.1 eV lower, and 2 with one that much higher, by up to 23% of the barrier. Binding energies are less sure in proportion. The denser mesh moved 7 of them by 0.03 eV on average (9% of their size, and 0.06 eV at most), and the larger cells moved 10 by 0.04 eV (10%, and 0.14 eV at most).", "host": {"name": "Os", "structure": "hexagonal close-packed", "space_group": "P6_3/mmc (194)", "r²SCAN lattice constants, Å": [2.738, 2.738, 4.318], "r²SCAN bulk modulus, GPa": 427, "supercell": "96 sites, at least 10.95 Å from their images"}, "values": {"migration barrier, eV": {"r²SCAN": 3.02, "PBEsol": 3.09, "RPBE": 2.81, "optB86b-vdW": 2.93}, "vacancy's formation energy, eV": {"r²SCAN": 3.27, "PBEsol": 3.48, "RPBE": 3.08, "optB86b-vdW": 3.31}, "activation energy with equilibrium vacancies, eV": {"r²SCAN": 5.83, "PBEsol": 6.08, "RPBE": 5.41, "optB86b-vdW": 5.79}, "binding energy of the lowest pair, eV": {"r²SCAN": 0.47, "PBEsol": 0.49, "RPBE": 0.47, "optB86b-vdW": 0.44}, "activation energy at a fixed concentration of vacancies, eV": {"r²SCAN": 2.55, "PBEsol": 2.6, "RPBE": 2.34, "optB86b-vdW": 2.49}, "r²SCAN binding energy of a pair 4.32 Å apart, partly with the quicker settings, eV": 0.01, "the path's highest hop that moves the guest": {"in which": "the guest moves 2.32 Å", "its top over the lowest pair, eV": {"r²SCAN": 0.69, "PBEsol": 0.7, "RPBE": 0.65, "optB86b-vdW": 0.7}}, "directions": "That barrier is for travel within the (0 0 1) plane or any equivalent. A vacancy that goes further than 4.9 Å from the guest wasn't tried, and might open more directions at that barrier.", "migration barrier in all three dimensions (an upper bound), eV": {"r²SCAN": 3.14, "PBEsol": 3.22, "RPBE": 2.94, "optB86b-vdW": 3.04}, "agreement": "r²SCAN, PBEsol, RPBE and optB86b-vdW put the migration barrier from 2.81 to 3.09 eV, a spread of 9% of r²SCAN's value."}, "rates": {"about": "Each is log₁₀ of a rate in s⁻¹, as ν exp(−E/kT) with that functional's energy. ν is 3.3 THz, the frequency in a sine-shaped well of the limiting hop's r²SCAN height, length and mass. That leaves out the entropy and the number of equivalent hops, which can add two or more decades, and an error of 0.1 eV is 0.75 decades at 400 °C.", "one pair's passages over the highest saddle": {"100 °C": {"r²SCAN": -28.3, "PBEsol": -29.2, "RPBE": -25.4, "optB86b-vdW": -27.1}, "400 °C": {"r²SCAN": -10.1, "PBEsol": -10.6, "RPBE": -8.5, "optB86b-vdW": -9.4}, "800 °C": {"r²SCAN": -1.7, "PBEsol": -2.0, "RPBE": -0.7, "optB86b-vdW": -1.3}}, "one guest atom's, with equilibrium vacancies": {"100 °C": {"r²SCAN": -66.2, "PBEsol": -69.6, "RPBE": -60.6, "optB86b-vdW": -65.7}, "400 °C": {"r²SCAN": -31.1, "PBEsol": -33.0, "RPBE": -28.0, "optB86b-vdW": -30.9}, "800 °C": {"r²SCAN": -14.8, "PBEsol": -16.0, "RPBE": -12.9, "optB86b-vdW": -14.7}}}, "the lowest form, in r²SCAN": {"form": "The guest is on a site of Os, 0.22 Å from its centre. Empty site: Os (2.5 Å from the guest).", "guest's nearest atoms' distances, Å": {"Os": [2.66, 2.66, 2.69, 2.69, 2.77, 2.77, 2.79, 2.88, 2.88, 2.89, 2.89]}, "guest's Bader charge, e": 0.74, "guest's Bader volume, Å³": 6.2, "guest's moment, μB": 0.0, "relaxation volume, Å³": -1.5, "atoms around the guest (x y z from it, Å)": "Os -0.15 1.68 2.06; Os -1.53 -0.71 2.06; Os 2.68 0.04 -0.20; Os 1.31 -2.34 -0.20; Os -1.50 -2.33 -0.16; Os 1.27 2.46 -0.16; Os 1.27 -0.73 -2.38; Os -0.12 1.64 -2.36; Os -1.48 -0.72 -2.36; Os -2.88 0.07 -0.18; Os -1.50 2.46 -0.18"}, "the highest saddle, in r²SCAN": {"on a hop in which": "an atom of Os moves 2.65 Å", "that atom's nearest atoms' distances, Å": {"Os": [2.43, 2.46, 2.46, 2.54, 2.83, 2.83, 2.86, 2.86]}, "guest's nearest atoms' distances, Å": {"Os": [2.67, 2.67, 2.7, 2.72, 2.74, 2.74, 2.83, 2.84, 2.88, 2.89, 2.93]}, "guest's Bader charge, e": 0.75, "guest's Bader volume, Å³": 6.2, "guest's moment, μB": 0.0, "relaxation volume, Å³": 2.0, "atoms around the guest (x y z from it, Å)": "Os -0.15 1.43 2.25; Os -0.15 1.43 -2.25; Os 2.70 -0.22 0.00; Os -1.58 2.22 0.00; Os 1.26 -1.01 2.21; Os 1.26 -1.01 -2.21; Os -1.48 -0.99 2.21; Os -1.48 -0.99 -2.21; Os -2.88 -0.20 0.00; Os 1.25 -2.60 0.00; Os -1.47 -2.53 0.00; Os 2.61 2.32 0.00"}, "path": {"about": "Energies here are r²SCAN's with the quicker settings, over form A, which is the lowest with the final ones. These hops can be repeated without end, and each round advances the guest by 2.37 Å along [1 -1 0] on average.", "forms": {"A": {"energy, eV": 0.0, "form": "The guest is on a site of Os, 0.22 Å from its centre. Empty site: Os (2.5 Å from the guest)."}, "B": {"energy, eV": 0.12, "form": "The guest is on a site of Os, 0.21 Å from its centre. Empty site: Os (2.5 Å from the guest)."}, "C": {"energy, eV": 0.39, "form": "The guest is on a site of Os, 0.01 Å from its centre. Empty site: Os (4.7 Å from the guest)."}, "D": {"energy, eV": 0.4, "form": "The guest is on a site of Os, 0.0 Å from its centre. Empty site: Os (4.7 Å from the guest)."}}, "hops": [{"from": "B", "to": "C", "in which": "an atom of Os moves 2.65 Å", "top, eV": 3.1}, {"from": "C", "to": "B", "in which": "an atom of Os moves 2.65 Å", "top, eV": 3.1}, {"from": "B", "to": "D", "in which": "an atom of Os moves 2.67 Å", "top, eV": 3.02}, {"from": "D", "to": "B", "in which": "an atom of Os moves 2.67 Å", "top, eV": 3.02}, {"from": "B", "to": "B", "in which": "the guest moves 2.32 Å", "top, eV": 0.74}]}, "run_times": ["r²SCAN relaxation of the perfect supercell, in our DFT code (96 atoms): 90 s on 16 vCPUs (AMD EPYC).", "r²SCAN single points at the full cutoff, on the fine mesh with a search for lower electronic states, and on the coarse mesh, in our DFT code, 2 runs (95 to 96 atoms): 1,422 to 1,762 s each on 16 vCPUs (AMD EPYC).", "single points in PBEsol, RPBE, optB86b-vdW, in our DFT code, 2 runs (95 to 96 atoms): 238 to 382 s each on 8 vCPUs (AMD EPYC).", "relaxations of a reference crystal or molecule in each functional, in our DFT code, 4 runs (2 atoms): 8 to 22 s each on 8 vCPUs (AMD EPYC).", "a search for forms and paths with the learned potential PET-OMat-S 1.0, which only proposes structures (95 atoms): 230 s on 8 vCPUs (AMD EPYC).", "a stretch of the search for the lowest path, which is many r²SCAN relaxations and elastic bands, in our DFT code (95 atoms): 180 s on one H100.", "r²SCAN single points at the full cutoff, on the fine mesh with a search for lower electronic states, and on the coarse mesh, in our DFT code, 7 runs (95 to 96 atoms): 41 to 72 s each on one H100.", "single points in PBEsol, RPBE, optB86b-vdW, in our DFT code, 2 runs (95 to 96 atoms): 18 to 90 s each on one H100.", "a search for single sites' forms with the learned potential PET-OMat-S 1.0, which only proposes structures, 2 runs (95 to 96 atoms): 44 to 122 s each on 4 vCPUs (AMD EPYC).", "r²SCAN relaxations of one site, in our DFT code, 2 runs (95 to 96 atoms): 135 to 169 s each on 8 vCPUs (AMD EPYC, AMD EPYC 9755)."]}